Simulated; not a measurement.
{"film": "amorphous In–Nb oxide (In:Nb = 5:1)", "defect": "one H in an oxygen vacancy", "method": "Plane-wave PAW DFT in our DFT code, at the one k-point (¼, ¼, ¼) and at the film's own fixed lattice. r²SCAN found the structures, with the middle of a smooth cutoff at 330 eV in the searches and then at 540 eV. HSE06, DD-PBE0 and HISS are single points at those structures, at 510 eV. DD-PBE0 has 1/ε∞ = 0.242 of exact exchange, by the film's calculated ε∞, and HISS is a double range-separated hybrid. An even number of electrons was relaxed without spin, and then tested for a lower magnetic state in r²SCAN, but in the hybrids' single points only at saddles with a narrow gap, and where Nb has about a fifth or more of r²SCAN's highest filled level. \"HSE06, relaxed\" is no single point, but has each structure converged again in HSE06. At each charge DFT relaxed starting structures about the site, and for a full shell that stayed there a learned potential proposed more. The lowest form at the site was taken, which needn't be the lowest in the cell. Where hops were searched, it then settled, step by step, into any lower minimum that it reaches with its electrons kept, either over less than 0.2 eV or, if that minimum is no hop away, by a way no higher than its lowest hop. Values are for the settled form unless they say otherwise. No search was made for single electrons on one or two Nb ions, which r²SCAN may not hold. Only forms with the H on metal were searched, and a hydroxyl beside trapped electrons may lie lower, as one did by 1.1 eV in r²SCAN in a cell of amorphous SnO₂. Further electrons count as the defect's if a metal within 4.2 Å of the H has a good share of them, so their trap may be a new bond beside it. Some starts at −1 moved metals, an O or the H by 1 to 3 Å to make room for one, and how fast such a form arises is unknown. The learned potential followed up only the first round of those starts, and only where that gave a new or lower form. A formation energy has the Fermi level at the conduction edge, counts O from ½O₂ and H from ½H₂ at rest, and has Kumagai and Oba's correction for a charge's images. A level (q/q′) is the Fermi level at which those charges tie. Levels are counted from the same method's conduction edge in the perfect cell, with its atoms at rest, so a negative one is in the gap and a positive one in the band. A hop moves an O or H by over 1.5 Å to another site, or changes what an H is bonded to. It keeps any trapped electrons at every minimum and saddle on its way, and in r²SCAN has a barrier back of at least 0.15 eV. Its barrier is r²SCAN's highest saddle over the start, with no zero-point energy or correction for images. Where it has several, those within 0.1 eV of that one were tested too, and some lower ones, as where its prefactor is large. Its rate adds the waiting time over any of them that lengthens the wait by a quarter or more in some method. An untested one may still be the slowest. A rate is along that one way, and counts no time in any minimum but the start. A hop's end may fall further. A single hop may be undone, so these aren't the activation energies of diffusion. Rates are from harmonic transition-state theory with quantum modes and no thermal expansion, times Skodje and Truhlar's tunnelling factor for a parabolic barrier. A prefactor is one saddle's rate divided by exp(−barrier/kT), so it includes the zero-point energy, which the barrier leaves out. Every method's rate has r²SCAN's prefactor, in which any other mode within 15 cm⁻¹ of zero counts as 15. A site that has no such form, as one that traps nothing, has no value. A hop is a site's lowest of its sort in r²SCAN, even where the defect would sooner ionise. A site has no value where none of that sort was converged, and may have none where its search suggests a lower one, so those that have one needn't be typical. Nor has it one in a method in which the hop is shallow, with a filled level at its start or a counted saddle over the conduction edge or within 0.3 eV of it. Two sites of a cell that give the same values, as where they lead to one form, count once. Each quantity is over the sites that have it in all the methods shown, and a method that lacks over a fifth of its sites isn't shown. Sites are grouped by the metals about the vacant site, the hydroxyl's O or the hydride, and for a level about the O that was taken out.", "film's_making": "The film is modelled by 6 cubic and periodic cells of 160 atoms, with no surface and no hydrogen of their own. They're fully oxidised (In at +3, Nb at +5), so no cation dopes them, and they have no carriers. A learned potential cooled each from a melt, at 30 K/ps from 1,900 to 700 K, at no pressure. Its cations began mixed at random, and cells so small can't show whether they would separate. r²SCAN relaxed the cells to zero pressure, though a cube keeps a shear stress, mostly of 1 to 2 GPa, and aged them: it put a vacancy (neutral, and +2) or a proton at each O, or a hydride beside each metal atom, relaxed, undid that and relaxed again, and kept forms that were over 0.04 eV lower with no O–O or metal–metal bond. A wider search can still find lower ones. A sputtered or ALD film isn't made so, and its structure may differ.", "known_errors": {"levels": "A random sample of defects was repeated, across some tens of amorphous oxides of In or Sn with various other cations. At the same structures, 34 r²SCAN levels differed in VASP by 0.03 eV, and 70 formation energies by 0.05 (root mean squares; 2 and 4% of the gap). From each method's conduction edge, 136 levels lay on average 0.53 eV higher in r²SCAN than in the RPA with G₀W₀'s edge, and 0.38 higher in HSE06 (20 and 14% of G₀W₀'s gap). DD-PBE0's and HISS's differed from the RPA's by 2 and 4% of it (root mean squares), though their gaps are 19 and 23% wider. None of those was a one-electron level, or that of a hydroxyl's own search. The following tests are of the same methods in amorphous In–Ga–Zn oxides, and not in this film. At 34 sites r²SCAN's search was repeated with twice the effort and another seed. Of their 60 forms, 49 kept their energy within 0.05 eV. Seven came out lower, by up to 0.4 eV (about 30% of r²SCAN's gap), and four higher, by up to 0.75. Forms in five compositions were relaxed again in cells eight times as large, in r²SCAN at the lower cutoff and with no new search. Some bare vacancies then gave their electrons to the band, and fell by 0.4 to 1.5 eV (30% of r²SCAN's gap or more), so the small cell can hold forms that a film wouldn't. They were all three neutral ones whose filled level lay within 0.3 eV of the conduction edge, three of 13 from there to 0.7, and seven of nine at +1 within 0.6, but none of 13 deeper forms. With electrons kept at the defect, 39 levels moved by 0.05 eV (root mean square; 4% of that gap), and 81 formation energies by 0.06, but 20 others, in which more than five atoms move over 0.5 Å, by 0.18 (15%). Those tests were made before starts that rearrange the film were added at −1. With about twice the starts, that form's energy then stayed within 0.05 eV at 11 of 16 sites, fell at two, by up to 0.7 eV (about half of r²SCAN's gap), and rose at three, by up to 0.5. In cells eight times as large, 20 forms with two electrons trapped beside one H were relaxed again too. Five of the nine whose filled level lay over r²SCAN's conduction edge or within 0.3 eV of it gave them to the band, but none of 11 deeper ones. With their electrons kept, their levels moved by 0.05 eV (root mean square; 3% of r²SCAN's gap).", "hops": "A random sample of defects was repeated, across some tens of amorphous oxides of In or Sn with various other cations. At the same structures, 55 r²SCAN barriers differed in VASP by 0.04 eV (root mean square; 5% of their mean). Against the RPA at the same structures, 227 barriers differed by 14% of their mean in r²SCAN, 8% in HSE06, 7% in DD-PBE0 and 18% in HISS (root mean squares). On average r²SCAN's were 7% lower, and HISS's 7% higher. The following tests are of the same methods in amorphous In–Ga–Zn oxides, and not in this film. At 34 sites r²SCAN's search was repeated with twice the effort and another seed. Of their 50 lowest barriers, 37 stayed within 0.05 eV. The rest moved by a median of 24%, and three several-fold, mostly as the defect began in another form. At the full cutoff and with opposite finite differences, 12 hops' r²SCAN prefactors moved by 0.08 of a decade (root mean square; 20%), but the harmonic approximation itself wasn't tested. Converged again in cells eight times as large, in r²SCAN at the lower cutoff, 61 barriers moved by 0.10 eV (root mean square; 12% of their mean), and most where the defect rearranges the film widely. Nine more had saddles whose filled level lay over r²SCAN's conduction edge or within 0.3 eV of it, and at least four of those ionised. Even with their electrons kept at the defect, the nine fell by 25% on average (17% in HSE06 at those structures), and two by over 75%."}, "lab_check": {"levels": "Nothing that this method gives for defects in this film has been checked against measurements. Against six measured amorphous oxides with Sn or Mg, HSE06's gaps were on average 31% too narrow, and HISS's and DD-PBE0's 12 and 15% off (root mean squares). What follows is of the same method in oxides of In, Ga and Zn alone. We found no measured thermodynamic level or formation energy of this defect in an amorphous film, so those and their trends with composition are unchecked. In crystalline ZnO, r²SCAN makes H on an O site a shallow donor, as is observed. Five of hydrogen's harmonic wavenumbers in crystalline ZnO and In₂O₃ were 5.3% from measured ones in r²SCAN (root mean square, with the stretches' anharmonicity taken out), which just misses our bar of 5%. This defect's two were 8% low and 5% high. HSE06's gap of amorphous InGaZnO₄ is 21% under measured ones, and DD-PBE0's and HISS's are 8 to 9% over.", "hops": "Nothing that this method gives for defects in this film has been checked against measurements. Against six measured amorphous oxides with Sn or Mg, HSE06's gaps were on average 31% too narrow, and HISS's and DD-PBE0's 12 and 15% off (root mean squares). What follows is of the same method in oxides of In, Ga and Zn alone. We found no measured barrier or rate that is known to be this defect's, so these values are unchecked. Models of films' anneals and transistors' drift that were built on like calculations have missed their tests against measurements."}, "density_g/cm³": 6.45, "sites": "6 in 6 cells, each chosen at random, apart from its cell's others", "mean_gap_eV": {"r²SCAN": 1.73, "HSE06": 2.71, "DD-PBE0": 3.34, "HISS": 3.61, "HSE06, relaxed": 2.78}, "sites_that_trap_no_further_electrons_in_r²SCAN,_which_alone_searched_them": 0, "other_sites_by_their_stable_charge_at_the_conduction_edge,_before_any_hop": {"r²SCAN": {"+1": 6}, "HSE06": {"+1": 6}, "DD-PBE0": {"+1": 6}, "HISS": {"+1": 6}, "HSE06, relaxed": {"+1": 5}}, "sites_whose_lowest_way_out_found_in_r²SCAN_is_to_ionise,_by_charge": {"+1": 1}, "the level (+1/−1) from the conduction edge, in eV": {"sites": 5, "mean": {"r²SCAN": 0.88, "HSE06": 0.7, "DD-PBE0": 0.41, "HSE06, relaxed": 0.66}, "standard_deviation": {"r²SCAN": 0.28, "HSE06": 0.26, "DD-PBE0": 0.26, "HISS": 0.28, "HSE06, relaxed": 0.25}, "least": {"r²SCAN": 0.53, "HSE06": 0.36, "DD-PBE0": 0.07, "HISS": 0.08, "HSE06, relaxed": 0.35}, "most": {"r²SCAN": 1.24, "HSE06": 1.02, "DD-PBE0": 0.72, "HISS": 0.83, "HSE06, relaxed": 0.96}, "note": "At 2 of those 5 sites it rests on a form that is shallow in r²SCAN, with a filled level over the conduction edge or within 0.3 eV of it, and half or more of such forms ionised in a larger cell of an In–Ga–Zn oxide."}, "the level (+1/−1) from the conduction edge once each charge has made the most downhill of its lowest few hops, if any, in eV": {"sites": 5, "mean": {"r²SCAN": 1.08, "HSE06": 0.93, "DD-PBE0": 0.64, "HISS": 0.65, "HSE06, relaxed": 0.89}, "standard_deviation": {"r²SCAN": 0.27, "HSE06, relaxed": 0.25}, "least": {"r²SCAN": 0.84, "HSE06": 0.67, "DD-PBE0": 0.38, "HSE06, relaxed": 0.6}, "most": {"r²SCAN": 1.54, "HSE06": 1.33, "DD-PBE0": 1.03, "HISS": 1.02, "HSE06, relaxed": 1.28}, "note": "At 2 of those 5 sites it rests on a form that is shallow in r²SCAN, with a filled level over the conduction edge or within 0.3 eV of it, and half or more of such forms ionised in a larger cell of an In–Ga–Zn oxide."}, "the formation energy at charge +1, in eV": {"sites": 6, "mean": {"r²SCAN": 2.99, "HSE06": 3.04, "DD-PBE0": 3.33, "HISS": 3.64, "HSE06, relaxed": 3.07}, "standard_deviation": {"r²SCAN": 0.33, "DD-PBE0": 0.22, "HISS": 0.17, "HSE06, relaxed": 0.2}, "least": {"r²SCAN": 2.58, "HSE06": 2.74, "DD-PBE0": 3.03, "HISS": 3.4, "HSE06, relaxed": 2.75}, "most": {"r²SCAN": 3.45, "HSE06": 3.32, "DD-PBE0": 3.62, "HISS": 3.77, "HSE06, relaxed": 3.32}}, "the formation energy at charge −1, in eV": {"sites": 5, "mean": {"r²SCAN": 4.66, "HSE06": 4.38, "DD-PBE0": 4.09, "HISS": 4.55, "HSE06, relaxed": 4.34}, "standard_deviation": {"r²SCAN": 0.35, "HSE06": 0.38, "DD-PBE0": 0.37, "HISS": 0.43, "HSE06, relaxed": 0.37}, "least": {"r²SCAN": 4.19, "HSE06": 3.85, "DD-PBE0": 3.55, "HISS": 3.88, "HSE06, relaxed": 3.85}, "most": {"r²SCAN": 5.16, "HSE06": 4.9, "DD-PBE0": 4.59, "HISS": 5.06, "HSE06, relaxed": 4.86}, "note": "At 2 of those 5 sites it rests on a form that is shallow in r²SCAN, with a filled level over the conduction edge or within 0.3 eV of it, and half or more of such forms ionised in a larger cell of an In–Ga–Zn oxide."}, "the trapped electrons' Kohn–Sham level, where it's the highest filled one, at charge −1, from the conduction edge, in eV": {"sites": 5, "mean": {"r²SCAN": -0.49, "HSE06": -0.96, "DD-PBE0": -1.57, "HISS": -1.36, "HSE06, relaxed": -1.11}, "standard_deviation": {"r²SCAN": 0.39, "DD-PBE0": 0.49, "HISS": 0.59, "HSE06, relaxed": 0.31}, "least": {"r²SCAN": -0.85, "HSE06": -1.4, "DD-PBE0": -2.03, "HISS": -1.93, "HSE06, relaxed": -1.44}, "most": {"r²SCAN": 0.04, "HSE06": -0.29, "DD-PBE0": -0.88, "HISS": -0.52, "HSE06, relaxed": -0.72}, "note": "It leaves out any site whose level is buried in the valence band in one of these methods, and so may be too shallow. At 2 of those 5 sites it rests on a form that is shallow in r²SCAN, with a filled level over the conduction edge or within 0.3 eV of it, and half or more of such forms ionised in a larger cell of an In–Ga–Zn oxide."}, "the energy of filling the same site's vacancy from H₂, from charge 0 to +1, for each H and with electrons at the conduction edge, in eV": {"sites": 4, "mean": {"r²SCAN": -0.44, "HSE06": -0.18, "DD-PBE0": 0.1, "HISS": -0.01, "HSE06, relaxed": -0.15}, "standard_deviation": {"r²SCAN": 0.45, "HSE06": 0.37, "DD-PBE0": 0.38, "HISS": 0.38, "HSE06, relaxed": 0.38}, "least": {"r²SCAN": -1.08, "HSE06": -0.66, "DD-PBE0": -0.39, "HISS": -0.41, "HSE06, relaxed": -0.65}, "most": {"r²SCAN": -0.11, "HSE06": 0.2, "DD-PBE0": 0.48, "HISS": 0.46, "HSE06, relaxed": 0.22}}, "the energy of filling the same site's vacancy from H₂, from charge +2 to +1, for each H and with electrons at the conduction edge, in eV": {"sites": 5, "mean": {"r²SCAN": 0.07, "HSE06": -0.04, "DD-PBE0": -0.34, "HISS": -0.48, "HSE06, relaxed": -0.06}, "standard_deviation": {"r²SCAN": 0.19, "HSE06": 0.23, "DD-PBE0": 0.22, "HISS": 0.28, "HSE06, relaxed": 0.25}, "least": {"HSE06": -0.4, "DD-PBE0": -0.69, "HISS": -0.92, "HSE06, relaxed": -0.46}, "most": {"r²SCAN": 0.27, "HSE06": 0.16, "DD-PBE0": -0.14, "HSE06, relaxed": 0.17}}, "the barrier of the lowest hop found at charge +1 (from H on metal to a hydroxyl), in eV": {"sites": 5, "mean": {"r²SCAN": 1.29, "HSE06": 1.3, "DD-PBE0": 1.3, "HISS": 1.5, "HSE06, relaxed": 1.31}, "standard_deviation": {"r²SCAN": 0.91, "HSE06": 0.87, "DD-PBE0": 0.87, "HISS": 0.82, "HSE06, relaxed": 0.85}, "least": {"r²SCAN": 0.78, "HSE06": 0.78, "DD-PBE0": 0.79, "HISS": 1.03, "HSE06, relaxed": 0.8}, "most": {"r²SCAN": 2.92, "HSE06": 2.84, "DD-PBE0": 2.85, "HISS": 2.95, "HSE06, relaxed": 2.83}}, "log10 of the rate per second of the lowest hop found at charge +1 (from H on metal to a hydroxyl), at 100 °C": {"sites": 5, "mean": {"r²SCAN": -2.7, "HSE06": -2.8, "DD-PBE0": -2.8, "HISS": -5.5, "HSE06, relaxed": -2.9}, "standard_deviation": {"r²SCAN": 12.0, "HSE06": 11.4, "DD-PBE0": 11.4, "HISS": 10.7, "HSE06, relaxed": 11.2}}, "log10 of the rate per second of the lowest hop found at charge +1 (from H on metal to a hydroxyl), at 250 °C": {"sites": 5, "mean": {"r²SCAN": 1.9, "HSE06": 1.8, "DD-PBE0": 1.8, "HISS": -0.1, "HSE06, relaxed": 1.7}, "standard_deviation": {"r²SCAN": 8.5, "HSE06": 8.0, "DD-PBE0": 8.1, "HISS": 7.5, "HSE06, relaxed": 7.9}}, "log10 of the rate per second of the lowest hop found at charge +1 (from H on metal to a hydroxyl), at 400 °C": {"sites": 5, "mean": {"r²SCAN": 4.5, "HSE06": 4.5, "DD-PBE0": 4.4, "HISS": 2.9, "HSE06, relaxed": 4.4}, "standard_deviation": {"r²SCAN": 6.5, "HSE06": 6.2, "DD-PBE0": 6.2, "HISS": 5.8, "HSE06, relaxed": 6.1}}, "the barrier of the lowest hop found at charge +1 (H moves among the metals), in eV": {"sites": 4, "mean": {"r²SCAN": 1.42, "HSE06": 1.48, "DD-PBE0": 1.48, "HISS": 1.57, "HSE06, relaxed": 1.49}, "standard_deviation": {"r²SCAN": 0.62, "HSE06": 0.65, "DD-PBE0": 0.65, "HISS": 0.64, "HSE06, relaxed": 0.65}, "least": {"r²SCAN": 0.88, "HSE06": 0.96, "DD-PBE0": 0.95, "HISS": 1.1, "HSE06, relaxed": 0.94}, "most": {"r²SCAN": 2.31, "HSE06": 2.42, "DD-PBE0": 2.42, "HISS": 2.5, "HSE06, relaxed": 2.42}}, "log10 of the rate per second of the lowest hop found at charge +1 (H moves among the metals), at 100 °C": {"sites": 4, "mean": {"r²SCAN": -6.1, "HSE06": -7.0, "DD-PBE0": -6.9, "HISS": -8.2, "HSE06, relaxed": -7.1}, "standard_deviation": {"r²SCAN": 7.7, "HSE06": 8.1, "DD-PBE0": 8.1, "HISS": 7.9, "HSE06, relaxed": 8.1}}, "log10 of the rate per second of the lowest hop found at charge +1 (H moves among the metals), at 250 °C": {"sites": 4, "mean": {"r²SCAN": -0.7, "HSE06": -1.3, "DD-PBE0": -1.3, "HISS": -2.2, "HSE06, relaxed": -1.4}, "standard_deviation": {"r²SCAN": 5.3, "HSE06": 5.6, "DD-PBE0": 5.6, "HISS": 5.4, "HSE06, relaxed": 5.6}}, "log10 of the rate per second of the lowest hop found at charge +1 (H moves among the metals), at 400 °C": {"sites": 4, "mean": {"r²SCAN": 2.3, "HSE06": 1.8, "DD-PBE0": 1.9, "HISS": 1.2, "HSE06, relaxed": 1.8}, "standard_deviation": {"r²SCAN": 4.0, "HSE06": 4.2, "DD-PBE0": 4.2, "HISS": 4.1, "HSE06, relaxed": 4.2}}}